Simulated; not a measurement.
{"formula": "Ca5Sb3F", "space_group": "I4/mcm", "property": "dielectric response", "method": {"name": "r²SCAN perturbation theory for the field, and r²SCAN+rVV10 finite displacements for the vibrations, at 0 K", "program": "dft", "known_error": "In our tests against measurements, in r²SCAN, electronic permittivities of main-group and closed-shell compounds were typically 4% too high (65 crystals), and static ones from 20 to 40 were 16% off (20, mostly measured at room temperature)."}, "notes": ["In our tests on crystals that have gaps under 1.5 eV and no Pb or Bi, the electronic permittivity was up to 40% off.", "The indices and the reflectance, at normal incidence, hold well below the gap and above the vibrations, and the polarisability is by Clausius and Mossotti's relation. A single permittivity is a mean over directions, and the single index and the reflectance follow from the mean electronic permittivity. The principal indices are listed lowest first, and the birefringence is their spread.", "Tensors have x along a and y in the plane of a and b, and a Born tensor is that of the atom at its site's listed position, with a row for each direction of the field. An element's sites are numbered in the structure's order.", "The listed frequencies are harmonic, at Γ and transverse, with each degenerate set given once. Stability away from Γ wasn't calculated.", "The values leave out spin–orbit coupling.", "The remaining notes are on the crystal's structure and ground state.", "Without spin–orbit coupling, a narrow gap in r²SCAN+rVV10 of a compound of Sb, Te, Hg or Tl can be too wide as well as too narrow.", "With spin–orbit coupling a gap in r²SCAN+rVV10 is usually too narrow, so it needn't be nearer the real one than the gap without."], "caution": "Some of these results are doubtful; see the notes after them.", "structure": {"cell": {"a": 8.442, "c": 13.827}, "sites": [["Ca", "4c", 0, 0, 0], ["Ca", "16l", 0.148, 0.648, 0.1411], ["Sb", "4a", 0, 0, 0.25], ["Sb", "8h", 0.3438, 0.8438, 0], ["F", "4b", 0, 0.5, 0.25]], "relaxed_in": "r²SCAN+rVV10", "starting_structure": "a guess, made by putting other elements into another crystal's structure, and relaxing or resizing it with learned potentials"}, "values": {"static_permittivity": 21.1, "electronic_permittivity": 9.35, "ionic_permittivity": 11.7, "refractive_index": 3.06, "principal_refractive_indices": [2.87, 3.149, 3.149], "birefringence": 0.279, "reflectance_below_the_gap": 0.257, "electronic_polarisability_Å3_per_formula_unit": 43.3, "static_permittivity_tensor": [[23.1, 0, 0], [0, 23.1, 0], [0, 0, 17.0]], "electronic_permittivity_tensor": [[9.91, 0, 0], [0, 9.91, 0], [0, 0, 8.23]], "born_charges_e": [{"site": "Ca1", "mean": 2.23, "tensor": [[2.25, -0.1, 0], [0.1, 2.25, 0], [0, 0, 2.18]]}, {"site": "Ca2", "mean": 2.36, "tensor": [[2.42, -0.16, 0.08], [-0.16, 2.42, 0.08], [0.07, 0.07, 2.25]]}, {"site": "Sb1", "mean": -3.25, "tensor": [[-3.23, 0, 0], [0, -3.23, 0], [0, 0, -3.27]]}, {"site": "Sb2", "mean": -3.15, "tensor": [[-3.39, 0.12, 0], [0.12, -3.39, 0], [0, 0, -2.66]]}, {"site": "F", "mean": -2.14, "tensor": [[-1.91, 0, 0], [0, -1.91, 0], [0, 0, -2.59]]}], "infrared_active_frequencies_cm-1": [70, 91, 94, 124, 128, 140, 149, 167, 197, 199, 221, 274, 306], "permittivity_that_each_adds": [3.89, 0.42, 0.07, 0.96, 0.07, 3.57, 1.16, 0.2, 0.38, 0.02, 0.07, 0.57, 0.36], "other_optical_frequencies_cm-1": [54, 75, 79, 82, 89, 91, 102, 104, 106, 124, 124, 128, 131, 141, 148, 181, 192, 194, 205, 220, 268, 273, 278, 309], "highest_polar_longitudinal_frequency_cm-1": 330}, "ground_state": {"method": "r²SCAN+rVV10", "program": "dft", "energy_above_hull_meV_per_atom": 0, "magnetic_order": "none"}, "notes_on_the_results": {"notes": ["The least direct gap is only 1.00 eV in r²SCAN+rVV10, whose gaps are usually too narrow, so the electronic permittivity and the figures that grow with it may be too large. In our tests r²SCAN's ε∞ was 7% above measurement in GaAs, but 29% in Cu₂O, whose band edge has d states.", "Of the 11.7 that the ions add to the mean permittivity, 3.89 comes from the vibration at 70 cm⁻¹ (kinetic energy 86% Sb and 14% Ca), 3.57 from that at 140 cm⁻¹ (64% Ca and 35% Sb) and 1.16 from that at 149 cm⁻¹ (74% Ca and 26% Sb). The polar vibrations' mean frequency, weighted by what each adds and taken over inverse squares, is 100 cm⁻¹.", "The lowest optical vibration's kinetic energy is 76% Sb and 22% Ca, and the highest one's 81% F and 19% Ca.", "The structure's symmetry forbids piezoelectricity."]}, "run_times": {"this_property": ["r²SCAN+rVV10 finite-difference Γ-point phonons with their ground state (18 atoms, 75 k-points): 80 s on 16 vCPUs (AMD EPYC).", "r²SCAN DFPT permittivity and Born charges with their ground state (18 atoms, 75 k-points, 7×7×7 k-mesh for the density and further k-points of its own for the field's response): 2.5 min on 16 vCPUs (AMD EPYC).", "Together these used 62 vCPU-minutes."]}}